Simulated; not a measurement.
{"formula": "V2FeSi", "space_group": "Ama2", "property": "magnetic ground state among collinear orders", "method": {"name": "r²SCAN", "program": "dft", "known_error": "On metals of V to Ni other than oxides and halides in our tests, it told rightly whether a magnet has a net moment or is an antiferromagnet in 82 of 96, made strong magnets' net moments 14% too large on average, and gave moments to 13 of 22 that have no magnetic order. Its competing phases and elements may have used any of our builds. Put on one zero, their energies agreed within 0.13 meV per atom in nine of ten, but about one magnetic run in fifty ended in another state."}, "notes": ["The moments are spins alone, and a site's is that within a sphere whose radius is about 0.4 of its atom's shortest bond.", "A label such as V1 counts that element's sites, in the structure's order.", "r²SCAN puts the magnetic metals Cr, Fe and Co too low in energy beside many of their compounds, so one that has been made can seem unstable, most of all where that element is among its competing phases.", "Plain r²SCAN's moments in the antiferromagnetic metals that we tested were about right where the measured ones are large, but 1 to 2 μB too high where those are about 2 μB or less. Plain r²SCAN also gives moments, small or large, to many metals that have no magnetic order."], "caution": "Some of these results are doubtful; see the notes after them.", "structure": {"cell": {"a": 4.54, "b": 6.512, "c": 6.523}, "sites": [["V", "4a", 0, 0, 0], ["V", "4b", 0.25, 0.1187, 0.3739], ["Fe", "4b", 0.25, 0.3714, 0.1185], ["Si", "4b", 0.25, 0.2447, 0.7457]], "relaxed_in": "r²SCAN", "starting_structure": "a calculated one from the Materials Project"}, "values": {"magnetic_order": "antiferromagnetic", "kind_of_order_is_decided_in_this_method": true, "net_moment_μB_per_formula_unit": 0.0, "site_moments_μB": {"V1": [0.07, -0.07], "V2": [0.15, -0.15], "Fe": [1.73, -1.73]}, "list_of_orders": [{"order": "spins opposed in none of the Fe–Fe pairs at 2.82 Å and all at 4.28 Å (0.1 μB on V)", "energy_meV_per_magnetic_atom": -20}, {"order": "parallel spins on Fe with V2 opposed (0.4 μB on V)", "energy_meV_per_magnetic_atom": 0}, {"order": "spins opposed in all of the Fe–Fe pairs at 2.82 Å and none at 4.28 Å (0.1 μB on V)", "energy_meV_per_magnetic_atom": 44}, {"order": "spins opposed in all of the Fe–V2 pairs at 2.27 Å, all at 2.33 Å, all of the V2–V2 pairs at 2.75 Å, all of the Fe–Fe pairs at 2.82 Å and all at 4.28 Å (0.4 μB on V and 1.2 μB on Fe)", "energy_meV_per_magnetic_atom": 70}]}, "ground_state": {"method": "r²SCAN", "program": "dft", "energy_above_hull_meV_per_atom": 49}, "notes_on_the_results": {"notes": ["By their coarse meshes of k-points, the list's energies can be several meV off.", "Spins are parallel out to 2.82 Å, and opposed in all of the Fe–Fe pairs at 4.28 Å and in none at 4.54 Å. The spins form alternating (001) layers, 3.3 Å apart.", "This is the lowest state found from 19 collinear starts. The list's distances and energies, per Fe, are from rougher runs with fewer k-points, on the structure relaxed from parallel spins. The order that ends lowest has all of Fe–V2 at 2.27 Å, none at 2.33 Å, none of V2–V2 at 2.75 Å, none of Fe–Fe at 2.82 Å and all at 4.28 Å opposed. With the two compared states relaxed and with the full k-points, this state lies 20 meV per Fe below the state whose large Fe spins are parallel. The list leaves out the state without moments, which lies at +92."]}}